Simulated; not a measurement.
{"formula": "Ca3Y3AgS8", "space_group": "R-3m", "property": "effective masses", "method": {"name": "r²SCAN without spin–orbit coupling or phonons, as the bare bands' conductivity masses, averaged over each edge's carriers at 300 K", "program": "The DFT code and BoltzTraP2 26.3.1"}, "notes": ["A carrier's mass is the harmonic mean over directions.", "The distance to the next band is the least at one k-point, among the states within 0.1 eV of the edge.", "Coordinates of k are in the reciprocal axes of the conventional cell.", "The remaining notes are on the crystal's structure and ground state.", "r²SCAN puts Cu's and Ag's filled d levels too high, so such a compound's gap is typically 0.6 to 1.1 eV too narrow, and can close."], "caution": "Some of these results are doubtful; see the notes after them.", "structure": {"cell": {"a": 7.891, "c": 19.475}, "sites": [["Ag", "3a", 0, 0, 0], ["Ca", "9d", 0.5, 0, 0.5], ["Y", "9e", 0.5, 0, 0], ["S", "6c", 0, 0, 0.2522], ["S", "18h", 0.1624, 0.8376, 0.5864]], "relaxed_in": "r²SCAN", "starting_structure": "a calculated one from the Alexandria database"}, "values": {"electron_mass_mₑ": 0.51, "electron_masses_by_direction_mₑ": {"in the ab plane": 0.5, "along c": 0.52}, "electron_density_of_states_mass_mₑ": 1.5, "effective_density_of_conduction_states_at_300_K_per_cm3": 4.7e+19, "conduction_bottom_at": "Γ", "distance_to_the_next_conduction_band_eV": 0.0, "hole_mass_mₑ": 1.0, "hole_masses_by_direction_mₑ": {"in the ab plane": 0.93, "along c": 1.4}, "hole_density_of_states_mass_mₑ": 2.4, "effective_density_of_valence_states_at_300_K_per_cm3": 9.5e+19, "valence_top_at": "zone-boundary point k = (0, 0.5, 1)", "distance_to_the_next_valence_band_eV": 0.54}, "ground_state": {"method": "r²SCAN", "program": "dft", "energy_above_hull_meV_per_atom": 98, "magnetic_order": "none"}, "notes_on_the_results": {"notes": ["Two bands meet at the conduction bottom, to within 5 meV.", "The gap of these bands, 0.47 eV, is well under HSE06's with spin–orbit coupling, 1.09, so their edges may be other states than the real ones, or have other shapes."], "on_the_method": {"known_error": "These bands' gap is far from HSE06's, which our tests don't cover, and a light band's mass can then be off by a factor of two or more."}}, "run_times": {"this_property": ["r²SCAN single point with band energies (15 atoms, 4×4×4 k-mesh, bands at 28 k-points): 19 s on 4 vCPUs (AMD EPYC).", "r²SCAN single point with band energies, 5 runs (15 atoms, 4×4×4 k-mesh): from 13 s (bands at 256 k-points) to 26 s (bands at 320 k-points) on 16 vCPUs (AMD EPYC), summing to 93 s.", "BoltzTraP2, band interpolation and Boltzmann transport (15 atoms, 5 bands, 575 irreducible k-points): 14 s on 4 vCPUs (AMD EPYC).", "Together these used 27 vCPU-minutes."]}}